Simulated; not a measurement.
{"formula": "KMgI2Cl", "space_group": "P2_1/m", "property": "orbital make-up of the electronic states", "method": {"name": "r²SCAN+rVV10, with Löwdin's projections of the states", "program": "our DFT code", "known_error": "In our tests on 61 crystals, our DFT code and VASP agreed within 0.05 eV on a centre and 1 point on a share nine times in ten, but another choice of orbitals often changes a share by 10 to 60% of itself, and typically moves a centre by 0.1 eV, or by 0.3 for an early metal's d and 0.7 for a metal's p."}, "notes": ["Our DFT code projects the states on free atoms' orbitals, made orthogonal by Löwdin's method, and our own script averages over energy, so counts and shares are approximate.", "A shell's centre is the mean energy of the middle 80% of its filled states, over all its element's atoms, and its marks are the means around their 10% and 90% points. Its count includes its share of the bonds, so a formally empty shell has one too.", "Energies are from the valence-band top, and states are counted down to −17 eV. A shell may have gaps between its marks, so its centre is a mean and needn't be a level. Weight in a distant band can pull a mark far out, and the centre too.", "The shares of the highest filled and the lowest empty state are means over any states that are degenerate with them. Those within 0.3 eV can differ, since a flatter band nearby can outweigh that state.", "These states are calculated without spin–orbit coupling, which would split I 5p.", "The remaining notes are on the crystal's structure and ground state.", "The gap of a halide in r²SCAN+rVV10 is typically 25 to 35% too narrow, by our tests.", "With spin–orbit coupling a gap in r²SCAN+rVV10 is usually too narrow, so it needn't be nearer the real one than the gap without."], "caution": "Some of these results are doubtful; see the notes after them.", "structure": {"cell": {"a": 8.666, "b": 4.357, "c": 9.172, "beta": 103.06}, "sites": [["K", "2e", 0.179, 0.25, 0.3567], ["Mg", "2e", 0.3368, 0.25, 0.8241], ["I", "2e", 0.5977, 0.25, 0.3656], ["I", "2e", 0.6904, 0.25, -0.0427], ["Cl", "2e", 0.0657, 0.25, 0.7015]], "relaxed_in": "r²SCAN+rVV10", "starting_structure": "a calculated one from the Alexandria database"}, "values": {"filled_shells": {"K 3p": {"electrons_per_atom": 6.0, "centre_eV": -12.41, "lower_mark_eV": -12.5, "upper_mark_eV": -12.3}, "I 5p": {"electrons_per_atom": 5.7, "centre_eV": -1.33, "lower_mark_eV": -2.9, "upper_mark_eV": -0.3}, "Cl 3p": {"electrons_per_atom": 5.8, "centre_eV": -1.92, "lower_mark_eV": -3.1, "upper_mark_eV": -0.9}}, "shares_within_0.3_eV_of_the_valence_band_top_percent": {"I 5p": 91, "Cl 3p": 7, "the rest": 2}, "shares_within_0.3_eV_of_the_conduction_band_bottom_percent": {"I 5p": 12, "Cl 3p": 2, "the rest": 86}, "shares_of_the_highest_filled_state_percent": {"I 5p": 90, "Cl 3p": 8, "the rest": 2}, "shares_of_the_lowest_empty_state_percent": {"I 5p": 3, "Cl 3p": 1, "the rest": 96}}, "ground_state": {"method": "r²SCAN+rVV10", "program": "our DFT code", "energy_above_hull_meV_per_atom": 62, "magnetic_order": "none"}, "notes_on_the_results": {"notes": ["The highest energy at which K 3p holds most of the states is −12.28 eV, and the next band begins 0.25 eV above that.", "The rest of the states lies in shells that aren't named, such as most elements' outer s, or in no orbital, as between the atoms. At the conduction-band bottom it is so large that the named shells are a poor description. Most metals' empty p shells aren't projected on, so their neighbours' counts and shares take in part of that weight.", "The remaining notes are on the crystal's structure and ground state.", "The crystal's relaxation moved far from the starting structure."]}, "run_times": {"this_property": ["Our DFT code, r²SCAN+rVV10 single point with density of states (10 atoms, 54 k-points, 637-point k-mesh for the density of states): 32 s on 16 vCPUs (Intel Xeon)."]}}